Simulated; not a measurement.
{"formula": "Eu3Bi4S9", "space_group": "Pnma", "property": "Mössbauer parameters", "of": {"nucleus": "151Eu"}, "method": {"name": "r²SCAN+rVV10", "program": "dft", "known_error": "In our tests its isomer shifts missed 26 measured ones by 1.3 mm/s on average, of a range of 14."}, "notes": ["The parameters are for atoms at rest. Velocities are for the γ ray of 21.54 keV. The coupling is eQVzz, for the ground level's tabulated quadrupole moment Q of +903 mb (Stone, IAEA, INDC(NDS)-0833, 2021). A site's number counts its element's sites in the structure's order.", "The isomer shift is against EuF₃, from the density at the nucleus by a straight line that is fitted to the measured shifts of 26 sites. It spreads the shifts of Eu(II) about half as widely again as they are measured. For Eu(III) it has held only in oxides and a fluoride. Beside Cl and Br, r²SCAN left that ion partly divalent, and its shift 4 mm/s too low. We haven't compared this nucleus's calculated couplings with measured ones.", "Spin–orbit coupling is left out, which can move the gradients at and beside Eu and Bi. In our tests it moved some heavy elements' by next to nothing, and Bi's in Bi₂Se₃ by over half.", "The gradients are those of the magnetic state, whose order, uneven filling of the orbitals or slight distortion can give a site a gradient or an asymmetry that the structure's symmetry forbids.", "In a metal, Eu that is really trivalent or of intermediate valence can come out too nearly divalent, with a shift that is several mm/s too low.", "Where the asymmetry is near 1, the signs and Vzz's axis say little.", "The remaining notes are on the crystal's structure and ground state.", "r²SCAN can make the volume of a compound of divalent Eu 5% too small."], "caution": "The crystal's structure or ground state is in some doubt; see the notes after the results.", "structure": {"cell": {"a": 16.599, "b": 4.067, "c": 23.831}, "sites": [["Eu", "4c", 0.0522, 0.25, 0.2318], ["Eu", "4c", 0.1226, 0.25, 0.0563], ["Eu", "4c", 0.321, 0.25, 0.1764], ["Bi", "4c", 0.0913, 0.25, 0.8975], ["Bi", "4c", 0.1649, 0.25, 0.5045], ["Bi", "4c", 0.2583, 0.25, 0.8238], ["Bi", "4c", 0.474, 0.25, 0.8922], ["S", "4c", 0.0472, 0.25, 0.7019], ["S", "4c", 0.1284, 0.25, 0.3461], ["S", "4c", 0.2504, 0.25, 0.9633], ["S", "4c", 0.2511, 0.25, 0.5926], ["S", "4c", 0.301, 0.25, 0.7223], ["S", "4c", 0.3596, 0.25, 0.3054], ["S", "4c", 0.431, 0.25, 0.069], ["S", "4c", 0.4388, 0.25, 0.4686], ["S", "4c", 0.4464, 0.25, 0.6378]], "relaxed_in": "r²SCAN+rVV10", "starting_structure": "a calculated one from the Open Quantum Materials Database"}, "values": {"sites": {"Eu1": {"isomer_shift_mm_per_s": -11.9, "quadrupole_coupling_mm_per_s": -5.77, "Vzz_1e21_V_per_m2": -4.59, "asymmetry": 0.86, "Vzz_axis": "along c"}, "Eu2": {"isomer_shift_mm_per_s": -11.6, "quadrupole_coupling_mm_per_s": -6.47, "Vzz_1e21_V_per_m2": -5.15, "asymmetry": 0.91, "Vzz_axis": "at 59° to its shortest bond (to S)"}, "Eu3": {"isomer_shift_mm_per_s": -11.6, "quadrupole_coupling_mm_per_s": 0.42, "Vzz_1e21_V_per_m2": 0.34, "asymmetry": 0.92, "Vzz_axis": "at 47° to its shortest bond (to S)"}}, "mean_isomer_shift_mm_per_s": -11.7}, "ground_state": {"method": "r²SCAN+rVV10", "program": "dft", "energy_above_hull_meV_per_atom": 39, "magnetic_order": "ferromagnetic", "kind_of_order_is_decided_in_this_method": false}, "notes_on_the_results": {"notes": ["At Eu3, a coarser mesh of k-points changes the quadrupole coupling by 0.05 mm/s.", "No hyperfine field is given, since in our tests at Eu and Gd its contact part was 3 to 8 times the whole measured field.", "The remaining notes are on the crystal's structure and ground state.", "The magnetic order is undecided, since the lowest states are too close to rank with confidence.", "r²SCAN puts europium's filled 4f states too high, which often closes a gap, and then makes its magnetic order unreliable. In that functional the crystal's electrons nearly fill whole bands, so the real one may well be a semiconductor.", "Spin–orbit coupling takes the ground state's density of states at the Fermi level from 0.61 to 0.13 per eV per atom. So large a change may come from a sharp peak, and is then unreliable.", "r²SCAN+rVV10 can choose the wrong magnetic order in a metal."]}, "run_times": {"this_property": ["r²SCAN+rVV10 single point with electric field gradients, 2 runs (64 atoms, spin-polarised): 23 min (32 k-points) and 4.8 h (84 k-points) on 16 vCPUs (Intel Xeon)."]}}